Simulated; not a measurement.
{"formula": "Zr6BiSb", "space_group": "Pm-3", "property": "optical response and colour of a metal", "method": {"name": "r²SCAN", "program": "dft", "known_error": "In our tests on 21 metals, its reflectance near 633 nm missed the measured one by 4 percentage points in the median, but by 19 to 28 in copper, TiN and AuAl₂, and in an earlier test by 38 in VN."}, "notes": ["The spectrum is that of independent particles, without local fields or spin–orbit coupling. The free electrons' damping isn't calculated, but taken as 0.1 eV. The transitions between bands are smeared by 0.1 eV, and their lifetimes, which would smooth peaks and dips, are left out.", "A reflectance is a flat surface's at normal incidence, and the colour is that of its mirror reflection in daylight. They and ε are means over polarisations. The film is free-standing and has that mean ε, and the sunlight is AM1.5G. The sphere is far smaller than the wavelength, and a value for a range is a mean over photon energy. The dip is the lowest clear local minimum from 390 to 750 nm, and its place is only rough.", "The lowest plasmon is taken as the first energy at which ε₁ rises through zero with an ε₂ under 2, or under 5 if that zero is sharp. The strongest peak of energy loss can lie far higher. Over 8 eV ε₁ often grazes zero, so the plasmon can be many eV wide, and another zero could have counted. Its energy hasn't been tested against measurement."], "structure": {"cell": {"a": 5.649}, "sites": [["Zr", "6f", 0.2523, 0, 0.5], ["Bi", "1a", 0, 0, 0], ["Sb", "1b", 0.5, 0.5, 0.5]], "relaxed_in": "r²SCAN", "starting_structure": "a calculated one from the Alexandria database"}, "values": {"unscreened_plasma_energy_of_free_electrons_eV": 4.04, "lowest_plasmon_eV": 17.2, "interband_onset_eV": null, "reflectance_percent": {"450 nm": 46, "550 nm": 57, "633 nm": 57, "650 nm": 57}, "permittivity_at_633_nm": {"ε1": -2.4, "ε2": 21}, "dip_in_reflectance": {"wavelength_nm": 410, "reflectance_percent": 42}, "interband_ε2": {"0.5 eV": 74, "0.75 eV": 51, "1 eV": 27, "1.25 eV": 29, "1.5 eV": 21, "2 eV": 21, "3 eV": 11, "5 eV": 11}, "plasmonic_quality_−ε1/ε2_at_633_nm": 0.11, "colour_CIELAB": {"L*": 79, "a*": -2, "b*": 9, "C*": 9}, "sunlight_absorbed_by_an_opaque_piece_percent": 40, "daylight_through_a_10_nm_film_percent": 25, "absorption_of_a_small_sphere_in_water_um2_per_um3": {"400 to 700 nm": 17, "700 to 1350 nm": 5.6}, "mean_interband_ε2_from_800_to_2500_nm": 37}, "ground_state": {"method": "r²SCAN", "program": "dft", "energy_above_hull_meV_per_atom": 81, "magnetic_order": "none"}, "notes_on_the_results": {"notes": ["The mean ε₁ first rises through zero at 2.83 eV, but with an ε₂ of 11 that is too damped to count as a plasmon. The lowest zero that is sharp, or has little loss, is the plasmon at 17.20 eV.", "Up to 8 eV, the mean ε₂ of the transitions between bands has a local peak of 8.6 at 6.8 eV. It is already over 1 at 0.3 eV, the lowest energy that is looked at, so no onset is given. A clear window, in which it stays under 1 just above the plasmon, is looked for only where the plasmon lies under 5 eV.", "The absorption of a small sphere of it in water has no strong, clear peak between 0.5 and 5 eV, but rises to 43 μm² per μm³ by 5 eV. The sphere's plasmon needs ε₁ near −3.5 and a small ε₂."]}, "run_times": {"this_property": ["r²SCAN single point with independent-particle optics (8 atoms, 432 k-points, 136 bands, k·p interpolation between the k-points): 52 s on 4 vCPUs (AMD EPYC)."]}}